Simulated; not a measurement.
{"step": "HCHO* → CH2* + O*", "face": "Ti₅Si₃(0001)", "about": "Part of a network of reactions for the thermal atomic layer deposition of Ti5Si3 on itself. The slab was cut from the crystal at rev-vdW-DF2's lattice (a = 7.444, c = 5.105 Å), and is 7.7 Å thick, with its lowest 53% of atoms held and Si and Ti outermost. In rev-vdW-DF2 it had the lowest surface energy of 13 endings of 3 low-index faces that aren't polar, each in its smallest cell, at chemical potentials midway between those of the film's equilibria with its two neighbouring solids. It's a magnet in rev-vdW-DF2, with up to 0.3 μB on an atom, and the learned potentials that proposed its structures take no spin. In rev-vdW-DF2's tests of this slab with Cl, CO and an adatom, a finer k-mesh than the energies' moved an energy of adsorption by up to 0.005 eV (0.2%), and more held layers by 0.08 eV (3.8%), where the percentages are of those energies' mean size. The moments lie in the slab's held underside, and the calculated crystal has none. They vary by a few μB a cell with the method and the k-mesh, at little cost in energy. r²SCAN+rVV10 would make the clean slab a stronger magnet, and 10 meV an atom lower than without spin, but that state isn't used.", "method": "Plane-wave PAW DFT in our DFT code. rev-vdW-DF2 made the structures and vibrations, from starts that learned potentials proposed, and r²SCAN+rVV10, optB88-vdW and RPBE are single points on those structures. optB88-vdW is close kin to rev-vdW-DF2, so their agreement shows little, and RPBE has no dispersion, so it binds large fragments too weakly. A star marks what is adsorbed. Each fragment is alone in its cell on a clean face, where a film that grows is crowded and rough. Energies are electronic, with no zero-point energy unless they say so. The slab is Ti54Si36, with its lowest 48 atoms held, in a cell of 1.44 nm² by 22.5 Å, with a dipole correction. Its k-mesh is 2×2 shifted for structures and 3×3 shifted for energies, which are extrapolated from a Gaussian smearing of 0.2 eV. Each energy had a search for lower electronic states. rev-vdW-DF2's also tested for a magnet, and the other methods have spin only where it found one. Wavenumbers are with the slab held still, so by the reduced mass the stretch of a bond to one of its atoms is too low, by up to about half where that atom is much the lighter. Reactants and products are each at their lowest found, and apart, from runs that aren't among those timed here. Free molecules and solids were relaxed in rev-vdW-DF2 too, in cells and meshes of their own, and each method has one cutoff for them and the slab. Atoms count as bonded within 1.22 times the sum of their covalent radii plus 0.1 Å, and hollows of different stacking aren't told apart.", "search": "The learned potential PET-MAD began 18 scans and 40 guesses with the bonds half made, and refined the lowest, which it also tried at 24 other places. Another learned potential climbed from 32 copies of the lowest tops. DFT tried 4 of the lowest paths, and a lower one may exist. Moves between sites and conformers are taken to be faster than the step. One calculator jumped between all these structures, which is the likely cause of any warning on its trajectory's energy.", "known_errors": ["Against 15 barriers of small molecules on Ru, Rh, Ir and NiAl, derived from measurements (three are those of functionals that match molecular beams, one of them RPBE), the mean absolute error was 0.41 eV (46% of the mean size) in rev-vdW-DF2, 0.50 (55%) in r²SCAN+rVV10, 0.35 (39%) in optB88-vdW and 0.16 (18%) in RPBE. On average rev-vdW-DF2 put the 7 from the gas 0.56 eV (77%) too low, the 5 splittings on the surface 0.29 eV (31%) too low and the 3 recombinations 0.28 eV (22%) too high. In rev-vdW-DF2, 29 differences between them of over 0.2 eV (0.87 on average) were 58% off, and 86% had the right sign. So rev-vdW-DF2 missed our pass mark (0.2 eV and 25%, with differences under 50% off and 85% right in sign). RPBE met it. Trends between faces are barely tested. No measured case had a halogen, a precursor or a large ligand, or was on Mo or a silicide.", "A random 162 steps were searched again on PET-MAD alone, about three times as hard and from another seed. In rev-vdW-DF2 its top was over 0.1 eV lower (about 14% of a typical barrier) in 24, and that much higher in 11. Only 10 of the lower ones were converged saddles that lead to the products, and those were at most 0.5 eV lower.", "As a test of the program alone, VASP made r²SCAN+rVV10 single points on the same structures for 1099 steps of smaller fragments without spin. Its barriers differed from our DFT code's by a mean 0.004 eV (0.6% of their mean size), and by at most 0.03."], "outcome": "The top is a saddle that was converged on DFT's forces, with a negative curvature along its mode. DFT relaxations from its two sides gave the structures before and after it. Those could stop at 0.05 eV/Å, so either may be a shelf and no true minimum.", "top_above_the_reactants_eV": {"rev-vdW-DF2": 0.56, "r²SCAN+rVV10": 0.65, "optB88-vdW": 0.59, "RPBE": 0.72, "range": "0.16 eV, 25% of their mean size (0.09 eV without RPBE)"}, "top_above_the_free_molecule_eV": {"rev-vdW-DF2": -2.6, "r²SCAN+rVV10": -2.74, "optB88-vdW": -2.56, "RPBE": -1.53, "range": "1.21 eV, 51% of their mean size (0.18 eV without RPBE)", "signs": "agree"}, "reaction_energy_eV": {"rev-vdW-DF2": -2.72, "r²SCAN+rVV10": -2.79, "optB88-vdW": -2.72, "RPBE": -2.12, "range": "0.67 eV, 26% of their mean size (0.07 eV without RPBE)", "signs": "agree"}, "rates": {"about": "By transition-state theory, at kT/h over the highest in free energy of the top and the two sides, with no tunnelling, diffusion or count of equivalent paths. Where two fragments meet, a constant is per site, and is to be multiplied by both coverages. The adsorbate's atoms vibrate harmonically on a rigid slab, with imaginary modes and those under 50 cm⁻¹ raised to that, which understates the entropy of what is loosely bound.", "°C": [200, 300, 400], "forward": {"rev-vdW-DF2_zero_point_change_to_the_top_eV": -0.09, "rev-vdW-DF2_prefactor_over_the_top_at_300_°C_per_s": "8.2e+12", "log10_rate_constant_per_s": {"rev-vdW-DF2": [7.8, 8.8, 9.4], "r²SCAN+rVV10": [6.8, 8.0, 8.7], "optB88-vdW": [7.5, 8.5, 9.2], "RPBE": [6.1, 7.4, 8.3], "range": [1.7, 1.4, 1.1], "range_without_RPBE": [1.0, 0.8, 0.7]}}, "backward": {"rev-vdW-DF2_zero_point_change_to_the_top_eV": 0.03, "rev-vdW-DF2_prefactor_over_the_top_at_300_°C_per_s": "4.3e+12", "log10_rate_constant_per_s": {"rev-vdW-DF2": [-22.6, -16.5, -12.1], "r²SCAN+rVV10": [-24.3, -17.9, -13.3], "optB88-vdW": [-22.9, -16.7, -12.3], "RPBE": [-17.9, -12.6, -8.8], "range": [6.4, 5.3, 4.5], "range_without_RPBE": [1.7, 1.4, 1.2]}}, "from_the_gas": {"about": "Of an ideal gas that is trapped at every collision, and then either leaves or takes this step, on 15 sites a nm².", "collisions_per_site_and_s_at_10_Pa": [15000.0, 13000.0, 12000.0], "log10_chance_per_collision": {"rev-vdW-DF2": [0.0, 0.0, 0.0], "r²SCAN+rVV10": [0.0, 0.0, 0.0], "optB88-vdW": [0.0, 0.0, 0.0], "RPBE": [0.0, 0.0, 0.0], "range": [0.0, 0.0, 0.0], "range_without_RPBE": [0.0, 0.0, 0.0]}}}, "in_rev-vdW-DF2": {"apart": {"HCHO*": "C to 1 Ti; O to 3 Ti", "CH2*": "C to 3 Ti; H to 1 Ti (×2)", "O*": "O to 6 Ti"}, "along_the_path": {"before": {"eV_against_the_top_on_the_structures_mesh": -0.37, "parting_C1–O4_Å": 1.44, "bonded": "C to 1 Si and 1 Ti; H to 1 Ti; O to 3 Ti"}, "top": {"eV_against_the_top_on_the_structures_mesh": 0.0, "parting_C1–O4_Å": 1.81, "bonded": "C to 1 Si and 1 Ti; H to 1 Ti; O to 3 Ti"}, "after": {"eV_against_the_top_on_the_structures_mesh": -1.73, "parting_C1–O4_Å": 2.73, "bonded": "C to 1 Si and 1 Ti; O to 3 Ti"}}, "at_the_top": {"bonds_to_the_slab_Å": {"C1–Si(s)": [1.99], "C1–Ti(s)": [2.15], "H3–Ti(s)": [2.12], "O4–Ti(s)": [1.96, 2.0, 2.18]}, "own_bonds_Å": {"C1–H2": 1.09, "C1–H3": 1.13}, "bader_charge_e": -1.56, "bader_charges_e": {"C1": -0.59, "H2": 0.1, "H3": 0.02, "O4": -1.09}, "work_function_eV": {"clean": 4.54, "with_it": 4.27}, "d_band_centre_of_the_bonded_atoms_when_clean_eV": 0.95, "moment_of_the_cell_μB": {"clean": 2.07, "with_it": 2.14}, "largest_move_of_a_slab_atom_Å": 0.27, "wavenumbers_cm-1": "589i 217 232 327 433 456 608 746 946 1385 2635 3056", "structure_Å": "C1 0.00 0.00 1.44; H2 0.39 0.54 2.31; H3 -0.70 -0.79 1.84; O4 -1.10 1.30 0.82; Ti(s) -1.26 -0.62 -0.19; Si(s) 1.32 -0.36 0.00; Ti(s) -2.70 1.97 -0.16; Ti(s) 0.31 2.15 -0.24"}}, "notes": ["No barrier was sought between the gas and its adsorbed state."], "doubts": ["Some of these results are doubtful; see the notes after them."], "notes_on_the_results": {"doubts": ["HCHO* has no spin in r²SCAN+rVV10, which would make the slab a stronger magnet. Its energy includes rev-vdW-DF2's change with spin less the clean slab's, of -0.03 eV.", "HCHO* had the program's warning on its electronic state: unconfirmed state.", "CH2* has no spin in r²SCAN+rVV10, which would make the slab a stronger magnet. Its energy includes rev-vdW-DF2's change with spin less the clean slab's, of -0.01 eV.", "CH2* had the program's warning on its electronic state: unconfirmed state.", "O* has no spin in r²SCAN+rVV10, which would make the slab a stronger magnet. Its energy includes rev-vdW-DF2's change with spin less the clean slab's, of -0.02 eV.", "O* had the program's warning on its electronic state: unconfirmed state.", "O* has an atom of O sunk below the slab's outer ones, and lies 0.24 eV in rev-vdW-DF2 under its lowest pose without that. Sites under a face weren't sought, so another face's or fragment's may have been missed.", "The top has no spin in r²SCAN+rVV10, which would make the slab a stronger magnet. Its energy includes rev-vdW-DF2's change with spin less the clean slab's, of -0.01 eV.", "The top had the program's warning on its electronic state: unconfirmed state."]}, "run_times": ["a search for a fragment's poses with the learned potential PET-MAD (94 atoms): 196 s on 16 vCPUs (AMD EPYC).", "a search for a step's saddles with the learned potential PET-MAD (94 atoms): 1,648 s on 16 vCPUs (Intel Xeon).", "rev-vdW-DF2 search for a saddle and its ends in our DFT code, with the learned potential PET-MAD choosing the steps, 2 runs (94 atoms): 2,303 to 2,321 s each on 16 vCPUs (AMD EPYC, Intel Xeon).", "rev-vdW-DF2 relaxation of a slab in our DFT code (90 atoms): 360 s on 16 vCPUs (AMD EPYC).", "rev-vdW-DF2 single point on a slab in our DFT code, with a search for lower electronic states, 5 runs (90 to 94 atoms): 67 to 2,168 s each on 16 vCPUs (AMD EPYC, Intel Xeon).", "r²SCAN+rVV10 single point on a slab in our DFT code, with a search for lower electronic states, 2 runs (90 to 94 atoms): 144 to 187 s each on 16 vCPUs (AMD EPYC).", "optB88-vdW single point on a slab in our DFT code, with a search for lower electronic states, 2 runs (90 to 94 atoms): 1,295 to 1,603 s each on 16 vCPUs (Intel Xeon).", "RPBE single point on a slab in our DFT code, with a search for lower electronic states, 2 runs (90 to 94 atoms): 748 to 799 s each on 16 vCPUs (AMD EPYC, Intel Xeon).", "searches for saddles and their ends with a learned potential, and not DFT (94 atoms): 12 s on one shared H100.", "rev-vdW-DF2 force constants of an adsorbate by finite differences in our DFT code (94 atoms): 1,019 s on 16 vCPUs (AMD EPYC)."]}